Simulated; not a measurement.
{"step": "Al(Me-amd)Cl2* → Al(Me-amd)Cl* + Cl*", "abbreviations": {"Me-amd": "N,N'-dimethylacetamidinate, C4H9N2"}, "face": "IrAl(110)", "about": "Part of a network of reactions for the thermal atomic layer deposition of IrAl on itself. The slab was cut from the crystal at rev-vdW-DF2's lattice (a = 3.006 Å), and is 6.5 Å thick, with its lowest 50% of atoms held and Al and Ir outermost. In rev-vdW-DF2 it had the lowest surface energy, by only 1 to 3%, of 8 endings of 5 low-index faces that aren't polar, each in its smallest cell, at chemical potentials midway between those of the film's equilibria with its two neighbouring solids. In rev-vdW-DF2's tests of this slab with Cl, CO and an adatom, a finer k-mesh than the energies' moved an energy of adsorption by up to 0.04 eV (2.2%), a wider cell (where the site was the same) by 0.02 eV (1.0%), and more held layers by 0.08 eV (4.1%), where the percentages are of those energies' mean size.", "method": "Plane-wave PAW DFT in our DFT code. rev-vdW-DF2 made the structures and vibrations, from starts that learned potentials proposed, and r²SCAN+rVV10, optB88-vdW and RPBE are single points on those structures. optB88-vdW is close kin to rev-vdW-DF2, so their agreement shows little, and RPBE has no dispersion, so it binds large fragments too weakly. A star marks what is adsorbed. Each fragment is alone in its cell on a clean face, where a film that grows is crowded and rough. Energies are electronic, with no zero-point energy unless they say so. The slab is Al32Ir32, with its lowest 32 atoms held, in a cell of 1.02 nm² by 25 Å, with a dipole correction. Its k-mesh is 2×2 shifted for structures and 3×3 for energies, which are extrapolated from a Gaussian smearing of 0.2 eV. Each energy had a search for lower electronic states. rev-vdW-DF2's also tested for a magnet, and the other methods have spin only where it found one. Wavenumbers are with the slab held still, so by the reduced mass the stretch of a bond to one of its atoms is too low, by up to about half where that atom is much the lighter. Reactants and products are each at their lowest found, and apart, from runs that aren't among those timed here. Free molecules and solids were relaxed in rev-vdW-DF2 too, in cells and meshes of their own, and each method has one cutoff for them and the slab. Atoms count as bonded within 1.22 times the sum of their covalent radii plus 0.1 Å, and hollows of different stacking aren't told apart.", "search": "The learned potential PET-MAD began 18 scans and 40 guesses with the bonds half made, and refined the lowest, which it also tried at 24 other places. Another learned potential climbed from 32 copies of the lowest tops. DFT tried 4 of the lowest paths, and a lower one may exist. Moves between sites and conformers are taken to be faster than the step. One calculator jumped between all these structures, which is the likely cause of any warning on its trajectory's energy.", "known_errors": ["Against 15 barriers of small molecules on Ru, Rh, Ir and NiAl, derived from measurements (three are those of functionals that match molecular beams, one of them RPBE), the mean absolute error was 0.41 eV (46% of the mean size) in rev-vdW-DF2, 0.50 (55%) in r²SCAN+rVV10, 0.35 (39%) in optB88-vdW and 0.16 (18%) in RPBE. On average rev-vdW-DF2 put the 7 from the gas 0.56 eV (77%) too low, the 5 splittings on the surface 0.29 eV (31%) too low and the 3 recombinations 0.28 eV (22%) too high. In rev-vdW-DF2, 29 differences between them of over 0.2 eV (0.87 on average) were 58% off, and 86% had the right sign. So rev-vdW-DF2 missed our pass mark (0.2 eV and 25%, with differences under 50% off and 85% right in sign). RPBE met it. Trends between faces are barely tested. No measured case had a halogen, a precursor or a large ligand, or was on Mo or a silicide.", "In all 26 whole reactions that were checked against tabulated enthalpies (of metal halides, carbonyls and RuO₄), all four methods put the way from the gaseous precursor to the film too far uphill, by a mean 1.6 to 1.9 eV a molecule (47% to 57% of the mean size). Their spread doesn't show this error, and how it's shared among the steps is unknown.", "A random 162 steps were searched again on PET-MAD alone, about three times as hard and from another seed. In rev-vdW-DF2 its top was over 0.1 eV lower (about 14% of a typical barrier) in 24, and that much higher in 11. Only 10 of the lower ones were converged saddles that lead to the products, and those were at most 0.5 eV lower.", "As a test of the program alone, VASP made r²SCAN+rVV10 single points on the same structures for 1099 steps of smaller fragments without spin. Its barriers differed from our DFT code's by a mean 0.004 eV (0.6% of their mean size), and by at most 0.03."], "outcome": "The top is a saddle that was converged on DFT's forces, with a negative curvature along its mode. DFT relaxations from its two sides gave the structures before and after it. Those could stop at 0.05 eV/Å, so either may be a shelf and no true minimum.", "top_above_the_reactants_eV": {"rev-vdW-DF2": 0.34, "r²SCAN+rVV10": 0.31, "optB88-vdW": 0.39, "RPBE": 0.36, "range": "0.08 eV, 23% of their mean size (0.08 eV without RPBE)"}, "top_above_the_free_molecule_eV": {"rev-vdW-DF2": -1.77, "r²SCAN+rVV10": -2.06, "optB88-vdW": -1.76, "RPBE": 0.15, "range": "2.21 eV, 154% of their mean size (0.30 eV without RPBE)", "signs": "differ, but only by RPBE's"}, "reaction_energy_eV": {"rev-vdW-DF2": 0.09, "r²SCAN+rVV10": -0.01, "optB88-vdW": 0.19, "RPBE": 0.1, "range": "0.20 eV, of values near zero (0.20 eV without RPBE)", "signs": "too near zero to tell"}, "rates": {"about": "By transition-state theory, at kT/h over the highest in free energy of the top and the two sides, with no tunnelling, diffusion or count of equivalent paths. Where two fragments meet, a constant is per site, and is to be multiplied by both coverages. The adsorbate's atoms vibrate harmonically on a rigid slab, with imaginary modes and those under 50 cm⁻¹ raised to that, which understates the entropy of what is loosely bound.", "°C": [200, 300, 400], "forward": {"rev-vdW-DF2_zero_point_change_to_the_top_eV": -0.04, "rev-vdW-DF2_prefactor_over_the_top_at_300_°C_per_s": "2.2e+13", "log10_rate_constant_per_s": {"rev-vdW-DF2": [10.1, 10.7, 11.1], "r²SCAN+rVV10": [10.4, 11.0, 11.4], "optB88-vdW": [9.6, 10.3, 10.8], "RPBE": [9.9, 10.6, 11.0], "range": [0.8, 0.7, 0.6], "range_without_RPBE": [0.8, 0.7, 0.6]}}, "backward": {"rev-vdW-DF2_zero_point_change_to_the_top_eV": -0.02, "rev-vdW-DF2_prefactor_over_the_top_at_300_°C_per_s": "1.3e+13", "log10_rate_constant_per_s": {"rev-vdW-DF2": [10.5, 11.0, 11.4], "r²SCAN+rVV10": [9.9, 10.5, 10.9], "optB88-vdW": [11.2, 11.6, 11.8], "RPBE": [10.5, 11.0, 11.3], "range": [1.3, 1.1, 0.9], "range_without_RPBE": [1.3, 1.1, 0.9]}}, "from_the_gas": {"about": "Of an ideal gas that is trapped at every collision, and then either leaves or takes this step, on 15 sites a nm².", "collisions_per_site_and_s_at_10_Pa": [6000.0, 5400.0, 5000.0], "log10_chance_per_collision": {"rev-vdW-DF2": [0.0, 0.0, 0.0], "r²SCAN+rVV10": [0.0, 0.0, 0.0], "optB88-vdW": [0.0, 0.0, 0.0], "RPBE": [-9.4, -9.0, -8.6], "range": [9.4, 9.0, 8.6], "range_without_RPBE": [0.0, 0.0, 0.0]}}}, "in_rev-vdW-DF2": {"apart": {"Al(Me-amd)Cl2*": "Al to 2 Al and 1 Ir; N to 1 Al; N to 1 Ir; Cl to 1 Al", "Al(Me-amd)Cl*": "Al to 2 Al and 2 Ir; N to 1 Ir; N to 1 Al", "Cl*": "Cl to 2 Al and 1 Ir"}, "along_the_path": {"before": {"eV_against_the_top_on_the_structures_mesh": -0.22, "parting_Al1–Cl18_Å": 2.25, "bonded": "Al to 1 Al and 2 Ir; N to 1 Al; N to 1 Ir; Cl to 1 Al"}, "top": {"eV_against_the_top_on_the_structures_mesh": 0.0, "parting_Al1–Cl18_Å": 3.14, "bonded": "Al to 2 Al and 2 Ir; N to 1 Al; N to 1 Ir; Cl to 1 Al and 1 Ir"}, "after": {"eV_against_the_top_on_the_structures_mesh": -0.12, "parting_Al1–Cl18_Å": 3.51, "bonded": "Al to 1 Al and 1 Ir; N to 1 Ir; Cl to 1 Al and 1 Ir"}}, "at_the_top": {"bonds_to_the_slab_Å": {"Al1–Ir(s)": [2.36, 3.1], "Al1–Al(s)": [2.98, 3.08], "N6–Al(s)": [2.07], "N12–Ir(s)": [2.34], "Cl18–Ir(s)": [2.54], "Cl18–Al(s)": [2.56]}, "own_bonds_Å": {"Al1–N6": 2.49, "C2–N6": 1.47, "Al1–C7": 2.54, "N6–C7": 1.32, "C7–C8": 1.49, "Al1–N12": 2.0, "C7–N12": 1.38, "N12–C13": 1.48, "Al1–Cl17": 2.14}, "bader_charge_e": -0.09, "bader_charges_e": {"Al1": 2.15, "C2": 0.31, "N6": -1.38, "C7": 0.93, "C8": 0.01, "N12": -1.25, "C13": 0.3, "Cl17": -0.82, "Cl18": -0.65}, "work_function_eV": {"clean": 5.22, "with_it": 4.29}, "d_band_centre_of_the_bonded_atoms_when_clean_eV": -1.69, "largest_move_of_a_slab_atom_Å": 0.23, "wavenumbers_cm-1": "59i 53 58 63 73 80 103 113 123 141 184 187 201 209 227 266 297 312 337 379 416 521 532 539 580 796 927 999 1017 1084 1100 1116 1135 1140 1300 1343 1376 1399 1403 1417 1433 1437 1448 1457 1505 2915 2920 2943 2980 2987 3004 3013 3015 3056", "structure_Å": "Al1 0.00 0.00 2.03; C2 3.24 -1.36 3.03; H3 2.92 -1.38 4.08; H4 3.07 -2.35 2.58; H5 4.32 -1.15 2.96; N6 2.45 -0.39 2.26; C7 2.29 0.83 2.75; C8 3.11 1.37 3.87; H9 4.08 0.87 3.92; H10 2.59 1.22 4.83; H11 3.27 2.45 3.74; N12 1.24 1.56 2.21; C13 0.87 2.79 2.93; H14 -0.10 3.14 2.54; H15 0.76 2.60 4.00; H16 1.61 3.59 2.76; Cl17 -0.45 -0.54 4.06; Cl18 -2.67 1.65 2.02; Al(s) -1.27 1.81 -0.11; Al(s) 2.25 -0.74 0.23; Ir(s) 1.34 1.80 -0.11; Ir(s) -0.37 -0.66 -0.20; Ir(s) -3.87 1.87 -0.20"}}, "notes": ["No barrier was sought between the gas and its adsorbed state."], "run_times": ["a search for a fragment's poses with the learned potential PET-MAD (82 atoms): 1,029 s on 16 vCPUs (Intel Xeon).", "a search for a step's saddles with the learned potential PET-MAD (82 atoms): 874 s on 16 vCPUs (AMD EPYC).", "rev-vdW-DF2 search for a saddle and its ends in our DFT code, with the learned potential PET-MAD choosing the steps, 2 runs (82 atoms): 327 to 514 s each on 16 vCPUs (AMD EPYC).", "rev-vdW-DF2 relaxation of a slab in our DFT code (64 atoms): 18 s on 16 vCPUs (AMD EPYC).", "rev-vdW-DF2 single point on a slab in our DFT code, with a search for lower electronic states, 3 runs (64 to 82 atoms): 13 to 268 s each on 16 vCPUs (AMD EPYC).", "r²SCAN+rVV10 single point on a slab in our DFT code, with a search for lower electronic states, 2 runs (64 to 82 atoms): 79 to 173 s each on 16 vCPUs (AMD EPYC, Intel Xeon).", "optB88-vdW single point on a slab in our DFT code, with a search for lower electronic states, 2 runs (64 to 82 atoms): 30 to 51 s each on 16 vCPUs (AMD EPYC).", "RPBE single point on a slab in our DFT code, with a search for lower electronic states, 2 runs (64 to 82 atoms): 19 to 28 s each on 16 vCPUs (AMD EPYC).", "searches for saddles and their ends with a learned potential, and not DFT (82 atoms): 35 s on one shared H100.", "rev-vdW-DF2 force constants of an adsorbate by finite differences in our DFT code, 3 runs (82 atoms): 674 to 1,025 s each on 16 vCPUs (Intel Xeon)."]}